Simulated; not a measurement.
{"material": "amorphous SiO₂/largely crystalline HfO₂ with an oxide layer of 75% Ce and 25% Eu", "family": "dipole layers between amorphous silica and largely crystalline hafnia", "design": {"dopant": "Eu", "codopant": "Ce", "share": 75}, "added_cations_1e14_per_cm2": {"Ce": 5.44, "Eu": 1.81}, "method": "Learned potentials made this structure. NEP89 quenched the two films, and PET-MAD relaxed them, and then, with every mass set to 25 u, melted the middle of the stack at 5000 K, held it at 3200 K for 4.5 ps, cooled it to 1400 K in 9 ps and then to 100 K, and relaxed it. r²SCAN in VASP at 420 eV (PAW, Γ point, dipole correction) then relaxed it for up to 12 steps, towards 0.12 eV/Å. Atoms tagged 0 stayed where the potentials put them, and those tagged 2 moved as one body. A threshold shift is the vacuum step of a blank, which is the same stack with a layer of HfO₂, less this stack's. The learned potential is poor for open 4f shells, so it melted Y in place of Eu, and only the DFT relaxation tells the two apart. There Eu is trivalent, with its 4f electrons held in the core, so their levels are left out of the gap. Our DFT code has no PAW file of Eu, Gd or Yb with 4f in the core, so VASP calculated these cells. The undoped ones are our DFT code's.", "check_against_measurements": "This method missed its check: for six elements, differences between mean shifts were 0.32 V off, where 0.25 was allowed and predicting no change gives 0.44. That supports a large change's direction, and not its size. The other quantities are unchecked. No measured shift was compared for Ce. No measured shift was compared for Eu.", "limits": "There is no silicon channel, gate metal or fixed charge, and the layer was put at the interface by hand. The potentials have no explicit long-range electrostatics. PET-MAD's energies favour large dipoles more than r²SCAN's do, so it probably exaggerates differences between layers. The slab's free faces can set its gap. The melt's height is fixed by an assumed volume for each oxide, which the added thickness mostly repeats.", "note": "This is one small glass. Its step scatters from glass to glass by 0.6 to 1.2 V, depending on the layer, so only the mean of many is a prediction. A state's shares are of its weight inside VASP's PAW spheres, and another division would give other shares.", "zero_of_the_shifts": "The blank only adds HfO₂ to HfO₂, which should shift nothing, yet its vacuum step lies 0.26 ± 0.05 V from that of the stack with no layer, for an unknown cause. So the zero of these shifts is unsure by about that much, and those from the blank were mostly more negative than the measured ones.", "threshold_shift_of_all_cells_V": {"mean": -0.483, "standard_error": 0.062, "cells": 123, "mean_from_the_stack_with_no_layer": -0.203}, "r2SCAN": {"vacuum_step_hafnia_less_silica_eV": -0.99, "slab_gap_eV": 1.473, "highest_filled_state_shares": {"O": 0.63, "Si": 0.0, "Hf": 0.01, "Ce": 0.35, "Eu": 0.0}, "lowest_empty_state_shares": {"O": 0.01, "Si": 0.0, "Hf": 0.0, "Ce": 0.99, "Eu": 0.0}, "threshold_shift_V": -0.598, "largest_force_left_eV_per_angstrom": 0.498, "dopants": {"Ce": {"effective_coordination_number": 4.01, "oxygen_bond_angstrom": 2.137, "share_of_its_oxygens_on_Si": 0.58, "share_of_its_oxygens_on_Hf": 0.33}, "Eu": {"effective_coordination_number": 5.08, "oxygen_bond_angstrom": 2.312, "share_of_its_oxygens_on_Si": 0.73, "share_of_its_oxygens_on_Hf": 0.27}}, "Si_O_Si_bridges": 38, "oxygens_on_one_Si": 20, "O_O_bonds": 0}, "structure_from_the_learned_potentials": {"cell_angstrom": [10.5, 10.5, 29.0], "elements": "O Si O O Si O O O O O O O Si Si O O Si Si O O Si O O O O O O Si Si O Si Si O Si Si Si O Si O O O Si Si O O O O O Si Si O O Si Si O O O O O O Si O O O O Si O O O O Si O O O O Hf O O Hf O O O O O O O Hf O O O O O O Hf O O O O Hf O O O Hf Hf O O Hf Hf O O O O O O O O Hf O Hf O Hf Hf O Hf O Hf O Hf O Hf Hf O Hf O O Hf O Hf Hf O O Hf O Hf Ce O O O Eu Ce O O O Ce O O O O Ce Ce O Ce O O O O Eu", "tags": "11101010001001110000010010011111101100010101111100010010000101001011001012222211221111222121212211221211112221111112122212222121211121212221121111111111111111111111111", "positions_angstrom": [[2.146, 5.6, 9.416], [1.851, 6.572, 10.613], [3.456, 3.747, 17.426], [10.174, 3.996, 5.049], [5.766, 6.101, 10.892], [6.128, 1.006, 5.527], [4.662, 5.214, 10.028], [4.032, 7.667, 8.15], [0.287, 7.834, 7.365], [8.171, 8.088, 7.714], [3.442, 0.808, 11.337], [9.475, 1.37, 5.44], [5.433, 10.312, 6.421], [3.361, 4.517, 9.341], [9.7, 8.853, 9.708], [0.162, 9.22, 12.114], [9.619, 8.668, 8.115], [2.504, 10.096, 6.683], [2.319, 4.42, 5.428], [2.261, 8.677, 5.881], [0.765, 8.012, 5.82], [6.84, 6.769, 9.795], [1.303, 0.606, 6.31], [10.314, 9.224, 5.21], [8.619, 7.463, 11.839], [5.412, 8.695, 6.104], [7.575, 3.194, 5.351], [10.146, 6.168, 15.087], [4.894, 0.285, 10.804], [3.559, 3.15, 12.487], [3.73, 2.501, 16.349], [6.9, 0.418, 13.106], [9.911, 4.056, 9.728], [4.936, 7.294, 6.846], [2.081, 6.379, 13.469], [2.726, 2.349, 11.411], [6.409, 2.52, 7.653], [6.594, 1.3, 8.714], [6.242, 6.45, 7.293], [2.876, 3.111, 9.98], [8.523, 5.543, 8.273], [9.882, 8.187, 11.18], [10.264, 0.127, 6.094], [8.028, 1.3, 9.46], [0.444, 6.368, 13.655], [2.321, 5.817, 11.957], [5.18, 7.129, 11.953], [4.842, 2.486, 19.114], [9.132, 2.937, 5.758], [0.816, 5.0, 5.681], [6.099, 10.469, 7.904], [2.449, 8.063, 10.295], [6.217, 2.586, 6.028], [9.75, 4.507, 8.147], [1.207, 1.793, 11.695], [9.269, 3.171, 7.362], [0.504, 5.069, 7.279], [4.152, 6.164, 5.97], [0.719, 6.55, 5.117], [4.573, 9.462, 9.942], [3.755, 4.588, 6.2], [2.732, 5.519, 14.632], [2.544, 9.824, 8.275], [3.454, 4.271, 7.764], [0.249, 6.812, 10.779], [7.463, 6.754, 8.286], [5.489, 1.476, 9.907], [4.623, 1.2, 16.838], [3.888, 0.28, 6.28], [4.923, 3.544, 5.702], [3.391, 8.748, 9.157], [9.679, 10.195, 7.557], [6.248, 6.351, 19.274], [2.83, 2.487, 21.931], [0.104, 2.479, 22.126], [4.234, 7.728, 22.421], [2.862, 0.73, 23.882], [8.114, 0.73, 23.882], [8.58, 2.496, 19.687], [8.564, 6.052, 14.673], [0.098, 5.975, 22.13], [8.108, 4.229, 23.897], [9.654, 2.747, 18.066], [7.111, 3.942, 19.465], [4.391, 3.421, 15.208], [1.139, 5.949, 18.121], [9.481, 4.226, 22.421], [2.858, 4.227, 23.892], [0.423, 0.724, 23.941], [6.373, 1.876, 13.48], [2.821, 5.973, 21.934], [7.278, 1.053, 18.99], [8.071, 5.973, 21.936], [4.137, 5.535, 16.034], [8.081, 2.489, 21.936], [0.104, 9.473, 22.122], [1.298, 7.763, 19.918], [5.853, 10.282, 11.98], [1.572, 2.478, 23.513], [8.111, 7.726, 23.886], [9.086, 7.688, 20.117], [5.669, 7.733, 23.951], [2.467, 6.016, 19.72], [8.24, 9.656, 19.607], [4.143, 0.497, 20.35], [6.001, 4.809, 16.942], [4.234, 4.23, 22.421], [6.823, 2.481, 23.518], [5.35, 9.478, 22.129], [6.624, 7.791, 16.757], [1.48, 9.073, 17.791], [1.051, 9.982, 14.739], [6.318, 9.223, 19.165], [3.969, 4.476, 20.358], [5.641, 5.942, 14.698], [0.419, 7.727, 23.946], [2.524, 9.446, 19.726], [5.674, 0.73, 23.944], [9.486, 7.724, 22.418], [5.667, 4.229, 23.95], [5.129, 7.79, 18.217], [4.24, 0.731, 22.417], [2.859, 7.726, 23.888], [6.818, 5.978, 23.521], [5.355, 2.482, 22.128], [5.296, 4.453, 18.818], [5.347, 5.981, 22.135], [10.485, 7.678, 18.187], [2.828, 9.477, 21.933], [8.123, 5.813, 19.784], [7.382, 6.102, 16.322], [3.874, 7.75, 20.139], [1.57, 9.474, 23.513], [4.092, 7.655, 16.166], [8.08, 9.477, 21.934], [2.931, 2.444, 19.888], [0.416, 4.225, 23.947], [9.491, 0.726, 22.416], [6.821, 9.478, 23.515], [9.388, 0.702, 20.34], [9.408, 4.312, 20.351], [1.567, 5.973, 23.517], [3.918, 6.055, 18.181], [5.356, 0.588, 18.699], [9.175, 9.616, 15.068], [3.711, 10.037, 14.321], [8.763, 6.105, 17.869], [10.288, 7.508, 16.016], [5.407, 3.742, 13.332], [2.717, 10.018, 16.279], [9.156, 9.218, 17.945], [9.143, 0.776, 15.693], [6.918, 9.664, 14.185], [8.899, 5.29, 11.602], [1.882, 0.881, 19.334], [6.661, 4.96, 11.695], [1.647, 3.944, 19.562], [9.053, 3.396, 12.27], [2.056, 9.947, 12.926], [9.486, 1.748, 11.034], [2.73, 7.86, 13.412], [0.804, 3.74, 17.456], [3.976, 9.537, 18.196], [0.098, 4.788, 15.77], [2.242, 1.85, 16.204], [8.435, 0.523, 12.504], [5.114, 8.088, 13.993]]}, "structure_after_r2SCAN": {"cell_angstrom": [10.5, 10.5, 29.0], "elements": "O Si O O Si O O O O O O O Si Si O O Si Si O O Si O O O O O O Si Si O Si Si O Si Si Si O Si O O O Si Si O O O O O Si Si O O Si Si O O O O O O Si O O O O Si O O O O Si O O O O Hf O O Hf O O O O O O O Hf O O O O O O Hf O O O O Hf O O O Hf Hf O O Hf Hf O O O O O O O O Hf O Hf O Hf Hf O Hf O Hf O Hf O Hf Hf O Hf O O Hf O Hf Hf O O Hf O Hf Ce O O O Eu Ce O O O Ce O O O O Ce Ce O Ce O O O O Eu", "tags": "11101010001001110000010010011111101100010101111100010010000101001011001012222211221111222121212211221211112221111112122212222121211121212221121111111111111111111111111", "positions_angstrom": [[2.128, 5.546, 9.426], [1.82, 6.585, 10.576], [3.678, 3.706, 17.584], [10.174, 3.996, 5.049], [5.823, 6.116, 10.853], [6.128, 1.006, 5.527], [4.698, 5.188, 10.038], [4.032, 7.667, 8.15], [0.287, 7.834, 7.365], [8.171, 8.088, 7.714], [3.441, 0.82, 11.378], [9.475, 1.37, 5.44], [5.433, 10.312, 6.421], [3.38, 4.514, 9.341], [9.714, 8.826, 9.707], [0.274, 9.263, 12.068], [9.619, 8.668, 8.115], [2.504, 10.096, 6.683], [2.319, 4.42, 5.428], [2.261, 8.677, 5.881], [0.765, 8.012, 5.82], [6.82, 6.853, 9.769], [1.303, 0.606, 6.31], [10.314, 9.224, 5.21], [8.642, 7.592, 11.936], [5.412, 8.695, 6.104], [7.575, 3.194, 5.351], [10.464, 6.298, 15.072], [4.876, 0.248, 10.855], [3.5, 3.167, 12.517], [3.898, 2.679, 16.303], [7.017, 0.485, 13.004], [9.96, 3.998, 9.701], [4.936, 7.294, 6.846], [2.346, 6.646, 13.365], [2.728, 2.355, 11.403], [6.409, 2.52, 7.653], [6.594, 1.3, 8.714], [6.242, 6.45, 7.293], [2.925, 3.092, 9.97], [8.523, 5.543, 8.273], [9.925, 8.237, 11.194], [10.264, 0.127, 6.094], [8.066, 1.346, 9.359], [0.728, 6.621, 13.667], [2.455, 5.949, 11.909], [5.226, 7.106, 11.942], [5.278, 2.553, 19.034], [9.132, 2.937, 5.758], [0.816, 5.0, 5.681], [6.099, 10.469, 7.904], [2.364, 8.055, 10.193], [6.217, 2.586, 6.028], [9.75, 4.507, 8.147], [1.206, 1.832, 11.688], [9.269, 3.171, 7.362], [0.504, 5.069, 7.279], [4.152, 6.164, 5.97], [0.719, 6.55, 5.117], [4.542, 9.44, 9.991], [3.755, 4.588, 6.2], [3.139, 5.821, 14.47], [2.544, 9.824, 8.275], [3.454, 4.271, 7.764], [0.223, 6.79, 10.854], [7.463, 6.754, 8.286], [5.551, 1.418, 9.972], [4.736, 1.344, 16.736], [3.888, 0.28, 6.28], [4.923, 3.544, 5.702], [3.378, 8.744, 9.147], [9.679, 10.195, 7.557], [6.534, 6.443, 19.13], [3.148, 2.568, 21.738], [0.423, 2.559, 21.932], [4.552, 7.809, 22.228], [3.181, 0.81, 23.689], [8.432, 0.811, 23.689], [8.824, 2.561, 19.548], [8.913, 6.044, 14.534], [0.416, 6.056, 21.937], [8.426, 4.31, 23.703], [9.881, 2.737, 17.918], [7.412, 4.037, 19.329], [4.568, 3.652, 15.226], [1.413, 6.052, 18.045], [9.799, 4.306, 22.228], [3.176, 4.308, 23.698], [0.742, 0.804, 23.747], [6.441, 1.928, 13.382], [3.14, 6.053, 21.74], [7.538, 1.093, 18.898], [8.39, 6.054, 21.742], [4.478, 5.73, 15.913], [8.399, 2.57, 21.742], [0.423, 9.554, 21.929], [1.632, 7.785, 19.889], [5.803, 10.242, 12.075], [1.89, 2.558, 23.32], [8.429, 7.807, 23.693], [9.393, 7.763, 19.943], [5.988, 7.814, 23.758], [2.771, 6.065, 19.594], [8.468, 9.766, 19.525], [4.391, 0.584, 20.172], [6.266, 4.933, 16.827], [4.552, 4.31, 22.227], [7.141, 2.562, 23.325], [5.669, 9.558, 21.936], [7.076, 7.916, 16.634], [1.662, 9.138, 17.859], [0.937, 10.184, 14.963], [6.585, 9.318, 18.995], [4.275, 4.55, 20.187], [6.024, 6.099, 14.622], [0.738, 7.807, 23.752], [2.875, 9.465, 19.59], [5.992, 0.81, 23.75], [9.804, 7.805, 22.225], [5.985, 4.31, 23.756], [5.439, 7.888, 18.05], [4.558, 0.812, 22.224], [3.177, 7.807, 23.695], [7.136, 6.059, 23.328], [5.674, 2.563, 21.935], [5.608, 4.543, 18.694], [5.666, 6.062, 21.941], [10.748, 7.719, 18.21], [3.147, 9.557, 21.739], [8.391, 5.86, 19.62], [7.651, 6.173, 16.146], [4.194, 7.862, 19.956], [1.889, 9.554, 23.32], [4.535, 7.73, 16.086], [8.399, 9.557, 21.74], [3.313, 2.569, 19.646], [0.735, 4.306, 23.754], [9.809, 0.806, 22.222], [7.139, 9.559, 23.322], [9.692, 0.778, 20.163], [9.709, 4.374, 20.158], [1.885, 6.054, 23.324], [4.197, 6.134, 18.033], [5.607, 0.665, 18.524], [9.069, 9.755, 15.584], [3.576, 10.295, 14.452], [9.04, 6.095, 17.74], [10.461, 7.594, 16.049], [5.442, 3.791, 13.2], [2.643, 10.444, 16.421], [9.42, 9.326, 17.865], [8.787, 1.014, 15.776], [7.134, 9.773, 14.109], [8.955, 5.459, 12.073], [2.394, 1.046, 18.763], [6.786, 5.021, 11.646], [1.934, 4.05, 19.513], [9.155, 3.522, 12.355], [1.926, 10.203, 13.099], [9.522, 1.982, 10.837], [2.908, 8.15, 13.259], [1.003, 3.873, 17.453], [4.245, 9.596, 18.019], [0.505, 4.926, 15.679], [2.368, 2.181, 16.029], [8.402, 0.688, 12.146], [5.283, 8.324, 13.859]]}, "run_times": ["melt and quench of 2 cells with the learned potential PET-MAD, 64 runs (167 atoms): 2,068 to 5,262 s each on 4 vCPUs (AMD EPYC, Intel Xeon).", "r²SCAN relaxation in VASP, 128 runs (167 atoms): 1,281 to 13,931 s each on 16 vCPUs (AMD EPYC, Intel Xeon).", "HSE06 single point in VASP, 4 runs (167 atoms): 1,666 to 3,541 s each on 16 vCPUs (AMD EPYC, Intel Xeon)."]}